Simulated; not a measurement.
{"formula": "BaAg2SnSeS3", "space_group": "P1", "property": "point defect", "of": {"defect": "N on Se's site"}, "method": {"name": "HSE06 supercell at one k-point, with the atoms held where r²SCAN+rVV10 left them after a search in PBEsol, and corrected for its size", "program": "VASP 6.6.1, with our DFT code for the band gap and the permittivities, and pydefect 0.10.1 for the correction"}, "notes": ["Charges from +1 to −1 were calculated, in a supercell of 48 atoms whose images lie 10.9 Å apart. There, at one mean-value k-point, away from Γ, VASP relaxed eight defect structures with PBEsol, and then, with r²SCAN+rVV10, the best at each charge that the defect held. A relaxation stops, often at its first step in the second functional, once it is predicted to gain under 4 meV more in the first or 8 meV in the second, and that gain is counted. One that runs out of steps may have up to 50 meV left. The size correction (after Kumagai and Oba) uses a static permittivity of 10.1 to 14.6 by axis.", "Only the nearest neighbours are listed, so longer bonds may be left out.", "A shallow level's depth isn't the hybrid's own, since the model takes its mass and permittivity from the study in r²SCAN.", "The remaining notes are on the crystal's structure and ground state.", "r²SCAN+rVV10 puts Cu's and Ag's filled d levels too high, so such a compound's gap is typically 0.6 to 1.1 eV too narrow, and can close."], "structure": {"cell": {"a": 6.4, "b": 6.44, "c": 6.487, "alpha": 115.2, "beta": 111.86, "gamma": 101.19}, "sites": [["Ag", "1a", 0, 0, 0], ["Ag", "1a", 0.3861, 0.356, 1.0005], ["Ba", "1a", 0.7019, 0.1931, 0.512], ["Sn", "1a", 0.1956, 0.6853, 0.4907], ["Se", "1a", 0.2312, 0.7214, 0.9069], ["S", "1a", 0.1741, 0.0612, 0.5101], ["S", "1a", 0.5612, 0.6531, 0.4849], ["S", "1a", 0.8306, 0.3162, 0.105]], "relaxed_in": "r²SCAN+rVV10", "starting_structure": "a calculated one from the Open Quantum Materials Database"}, "values": {"host_band_gap_eV": 1.21, "stable_charges": [0, -1], "transition_levels": [{"charges": "0/-1", "above_valence_band_eV": 0.04, "below_conduction_band_eV": 1.17, "kind": "shallow acceptor"}]}, "ground_state": {"method": "r²SCAN+rVV10", "program": "our DFT code", "energy_above_hull_meV_per_atom": 4, "magnetic_order": "none"}, "notes_on_the_results": {"notes": ["VASP then ran HSE06 on two of the defect's structures and on the perfect cell, with the atoms held. Those are the states that were stable in r²SCAN or might become so, and the hybrid hasn't tested any other charge. The valence-band top is the perfect cell's highest level, moved by r²SCAN's step from its k-point to the true top, and the gap of 1.2 eV is HSE06's by our DFT code. These values leave out spin–orbit coupling, which hardly changes the ground state's gap.", "As the Fermi level rises through the gap, the defect's charge goes from 0 to −1. (0/−1) is shallow: no deeper state of its hole was found, and a hydrogen-like model with a calculated band mass of 0.44 free-electron masses binds it by roughly 0.042 eV. No positive state was found to be stable in the gap.", "Counting from the valence-band top, the study from r²SCAN+rVV10's energies, in the same gap, has (0/−1) shallow, about 0.042 eV from the valence-band top by a hydrogen-like model.", "At a charge of −1, it has 1 Sn at 2.02 Å, 2 Ag at 2.20 to 2.30 Å and 2 Ba at 2.87 to 3.22 Å, where Se had 1 Sn at 2.53 Å, 2 Ag at 2.56 to 2.93 Å and 2 Ba at 3.35 Å, and one Ag atom has moved 0.8 Å towards the defect's site."], "on_the_method": {"known_error": "Only two deep acceptors' levels were checked, which were 0.06 and 0.13 eV deeper than measured."}}, "run_times": {"this_property": ["Our DFT code, r²SCAN single point (8 atoms, 4×4×4 k-mesh): 13 s on 4 vCPUs (AMD EPYC).", "Our DFT code, r²SCAN single point (8 atoms, 6×6×6 k-mesh): 13 s on 16 vCPUs (AMD EPYC).", "Our DFT code, r²SCAN single point with band energies (8 atoms, 5×5×5 k-mesh, bands at 373 k-points): 24 s on 16 vCPUs (AMD EPYC).", "Our DFT code, r²SCAN single point with band energies, 2 runs (8 atoms, 5×5×5 k-mesh): 21 s (bands at 15 k-points) and 25 s (bands at 30 k-points) on 4 vCPUs (AMD EPYC).", "Our DFT code, HSE06 single point with band energies (8 atoms, 100 k-points, bands at 2 k-points): 5.1 min on 16 vCPUs (AMD EPYC).", "Our DFT code, r²SCAN single point with band energies (8 atoms, 5×5×5 k-mesh, bands at 4 k-points): 26 s on 4 vCPUs (AMD EPYC).", "Our DFT code, r²SCAN DFPT Γ-point phonons, permittivity and Born charges with their ground state (8 atoms, 5×5×5 k-mesh, further k-points of its own for the field's response): 73 s on 16 vCPUs (AMD EPYC).", "pydefect, finite-size charge corrections, 9 runs: 2 to 3 s each on 4 vCPUs (AMD EPYC), summing to 25 s.", "Its runs, timed or not, include those on the perfect crystal, and the semilocal search for the defect's structures."]}}